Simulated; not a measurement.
{"formula": "CdTe", "space_group": "F-43m", "property": "a dopant's or impurity's charge states, levels and formation energy", "of": {"defect": "I on Te's site"}, "series": ["Guests on Te's site in CdTe (F-43m)", "I on Te's site in different crystals"], "results": {"r²SCAN+rVV10": {"method": {"name": "r²SCAN+rVV10 supercell at one k-point, searched from several starting structures in PBEsol, corrected for its size, and set against HSE06's band edges, with the energies of the states that are stable or nearly so from a larger supercell of 128 atoms at four k-points", "program": "VASP 6.6.1 for the supercells and the alignment of the band edges, and our DFT code for the host's permittivities, gap in HSE06 and competing phases, with our own scripts for the search, the relaxations and the size correction", "known_error": "As it's run here, 16 levels of single donors were 0.12 eV from measured ones on average, or 39% of their mean depth. It gave no value for 4 more, which may be the harder ones. The tests of the method as it's run here weren't blind: the calculation, and our rules for which values count, were refined after results on those cases had been seen, though nothing was fitted to them. With earlier builds and no larger supercell, a blind test missed our pass mark on 20 donors, whose depths were 0.15 eV from measured ones on average (75% of the mean depth). Formation energies were checked only for 8 interstitial 3d metals in Si, and were 0.43 eV (16%) from measured ones on average, and mostly too low.", "formation_energies": "They are VASP's, all lowered by 0.03 eV, which is our DFT code's difference from it on single points at a charge of +1, each with its own elements. That is because VASP's PAW files here are lighter."}, "values": {"host_band_gap_in_HSE06_eV": 1.57, "stable_charges": [1, 0], "transition_levels": [{"charges": "+1/0", "rests_on": "a hydrogen-like model with r²SCAN's band mass", "above_valence_band_eV": 1.56, "below_conduction_band_eV": 0.01, "kind": "shallow donor"}], "formation_energy_with_fermi_level_at_valence_band_top_eV": {"+1": -0.77, "0": 0.8}, "formation_energy_with_fermi_level_in_mid_gap_eV": 0.02, "growth_for_these_energies": {"favours_the_defect": "most", "chemical_potentials_from_elements_at_0_K_eV": {"I": -1.06, "Te": -1.03}, "in_equilibrium_with": ["elemental Cd", "I₂ gas at 1000 K and 1 bar"]}}, "bader_charges": {"method": "Bader's partition of r²SCAN+rVV10's density in our DFT code, on VASP's structures and spins, in units of e. They are usually much smaller than formal charges.", "by_the_cell's_charge": {"+1": {"guest": -0.47, "atom_that_it_replaces": -0.61, "nearest_neighbours": [{"element": "Cd", "count": 4, "mean_charge": 0.64, "in_the_perfect_crystal": 0.61}]}}}, "second_code": {"method": "Our DFT code repeated the stable states in r²SCAN+rVV10 as single points on VASP's structures and spins, with its own PAW files and its own energies of the elements. It then searched each for a lower electronic state, with the spin free and the atoms held. The structures, the band edges, any change in a larger supercell and any hydrogen-like estimate are taken from the first calculation, so those aren't checked.", "formation_energy_from_the_elements_in_mid_gap": {"VASP_eV": 0.03, "dft_eV": -0.01}, "search_by_charge": {"+1": "It found no state more than 0.05 eV lower."}}}, "HSE06": {"method": {"name": "HSE06 supercell at one k-point, with the atoms relaxed from where r²SCAN+rVV10 left them after a search in PBEsol, and corrected for its size, with r²SCAN+rVV10's changes of energy in a larger supercell of 128 atoms at four k-points", "program": "Our DFT code, after the semilocal runs in VASP 6.6.1, with our own scripts for the search, the relaxations and the size correction", "known_error": "As it's run here, 19 levels of single donors were 0.10 eV from measured ones on average, or 32% of their mean depth. It gave no value for 1 more, which may be the harder ones. The tests of the method as it's run here weren't blind: the calculation, and our rules for which values count, were refined after results on those cases had been seen, though nothing was fitted to them. With an earlier build of VASP, no larger supercell and the atoms held, a blind test missed our pass mark on 20 donors, whose depths were 0.13 eV from measured ones on average (59% of the mean depth)."}, "values": {"host_band_gap_eV": 1.57, "stable_charges": [1, 0], "transition_levels": [{"charges": "+1/0", "rests_on": "a hydrogen-like model with r²SCAN's band mass", "above_valence_band_eV": 1.56, "below_conduction_band_eV": 0.01, "kind": "shallow donor"}]}}, "DD-RSH-CAM": {"method": {"name": "DD-RSH-CAM supercell at one k-point, with the atoms relaxed from where r²SCAN+rVV10 left them after a search in PBEsol, and corrected for its size, with r²SCAN+rVV10's changes of energy in a larger supercell of 128 atoms at four k-points", "program": "Our DFT code, after the semilocal runs in VASP 6.6.1, with our own scripts for the search, the relaxations and the size correction", "known_error": "As it's run here, 20 levels of single donors were 0.15 eV from measured ones on average, or 50% of their mean depth, and mostly too deep. The tests of the method as it's run here weren't blind: the calculation, and our rules for which values count, were refined after results on those cases had been seen, though nothing was fitted to them. With an earlier build of VASP, no larger supercell and the atoms held, a blind test missed our pass mark on 17 donors, whose depths were 0.19 eV from measured ones on average (79% of the mean depth)."}, "values": {"host_band_gap_eV": 1.96, "stable_charges": [1, 0], "transition_levels": [{"charges": "+1/0", "rests_on": "a hydrogen-like model with r²SCAN's band mass", "above_valence_band_eV": 1.95, "below_conduction_band_eV": 0.01, "kind": "shallow donor"}]}}}, "agreement": "The functionals r²SCAN+rVV10, HSE06 and DD-RSH-CAM agree that this defect can turn positive (a donor level), and that it is stable at a charge of +1 and 0. A level counts here however deep it is, and needn't dope the crystal. The one level that can be compared is (+1/0): r²SCAN+rVV10, HSE06 and DD-RSH-CAM make it shallow by the same hydrogen-like model, and differ by under 1% of the gap. These results aren't independent: the hybrids start from r²SCAN+rVV10's structures and spins, or from each other's, and try no other charge, and r²SCAN+rVV10 takes HSE06's band edges.", "formation_energy_from_the_elements_in_mid_gap": {"about": "The guest comes from its element at 0 K, and any atom that it replaces returns to its own, so no compound limits their chemical potentials. The Fermi level is in the middle of HSE06's gap, and each method has its own lowest charge there. The elements have r²SCAN's structures and magnetic orders in each method, but for weak moments and moves worth under 0.05 eV, and any change that r²SCAN found in a larger supercell is added in each. Unless it's noted otherwise, the r²SCAN and rev-vdW-DF2 values are VASP's, shifted by our DFT code's difference from it on single points in r²SCAN. The HSE06 value comes from the same code and supercells as its levels, with no dispersion forces. The rev-vdW-DF2 value comes from single points in VASP on r²SCAN's structures and spins, at each charge within 0.5 eV of the lowest in r²SCAN. HSE06's and rev-vdW-DF2's formation energies haven't been checked against measurements.", "r²SCAN+rVV10": {"program": "VASP, shifted towards our DFT code", "charge": 1, "energy_eV": -0.01}, "HSE06": {"program": "our DFT code", "charge": 1, "energy_eV": 0.02, "by_charge_with_fermi_level_at_valence_band_top_eV": {"+1": -0.77}}, "rev-vdW-DF2": {"program": "VASP, shifted towards our DFT code", "charge": 1, "energy_eV": -0.02}, "agreement": {"on_the_sign": "too near zero to tell", "spread_eV": 0.04}}, "explaining_quantities": {"about": "These are for the first supercell, and the charges that came out stable, except those whose energy is only an estimate. Each functional relaxes from the last one's structure, and stops once it's predicted to gain under 8 meV more (16 in r²SCAN, after its first step), so distances may be a few hundredths of an Å off its own minimum, or still the last one's. One k-point can split bonds that should be equal, by as much as 6% for a soft centre in a narrow gap, and so a splitting of that size doesn't show a real distortion. A guest's move off its site may be false too. Orbitals are Kohn–Sham ones at the supercell's one k-point, which misses the band edges, and count from that functional's own valence-band top with no correction for the cell's charge, so they aren't transition levels. The nearest atoms needn't all be bonded.", "host_band_edges_on_r²SCAN+rVV10's_structure_with_the_mean_potentials_aligned": {"r²SCAN+rVV10": {"valence_band_top_eV": 0.0, "conduction_band_bottom_eV": 1.17}, "HSE06": {"valence_band_top_eV": -0.25, "conduction_band_bottom_eV": 1.32}}, "host_static_permittivity_in_r²SCAN_principal_values": [10.4, 10.4, 10.4], "r²SCAN+rVV10": {"moments_and_shares": "within VASP's atomic spheres", "nearest_atoms_of_the_replaced_atom_Å": {"Cd": [2.81, 2.82, 2.83, 2.83]}, "by_charge": {"+1": {"no_atom_moved_in_this_functional": true, "nearest_atoms_Å": {"Cd": [3.02, 3.04, 3.08, 3.1]}, "guest_off_its_site_Å": 0.01, "largest_move_of_a_host_atom_Å": 0.26, "the_cell's_moment_μB": 0, "highest_filled_orbital": {"eV": -0.13, "percent_on_the_guest": 1}, "lowest_empty_orbital": {"eV": 2.03, "percent_on_the_guest": 2}}}}, "HSE06": {"moments_and_shares": "Hirshfeld's and Voronoi's, in our DFT code", "nearest_atoms_of_the_replaced_atom_Å": {"Cd": [2.81, 2.82, 2.83, 2.83]}, "by_charge": {"+1": {"no_atom_moved_in_this_functional": true, "nearest_atoms_Å": {"Cd": [3.02, 3.04, 3.08, 3.1]}, "guest_off_its_site_Å": 0.01, "largest_move_of_a_host_atom_Å": 0.26, "the_cell's_moment_μB": 0, "highest_filled_orbital": {"eV": -0.17, "percent_on_the_guest": 1}, "lowest_empty_orbital": {"eV": 2.47, "percent_on_the_guest": 2}}}}, "DD-RSH-CAM": {"moments_and_shares": "Hirshfeld's and Voronoi's, in our DFT code", "nearest_atoms_of_the_replaced_atom_Å": {"Cd": [2.81, 2.82, 2.83, 2.83]}, "by_charge": {"+1": {"no_atom_moved_in_this_functional": true, "nearest_atoms_Å": {"Cd": [3.02, 3.04, 3.08, 3.1]}, "guest_off_its_site_Å": 0.01, "largest_move_of_a_host_atom_Å": 0.26, "the_cell's_moment_μB": 0, "highest_filled_orbital": {"eV": -0.17, "percent_on_the_guest": 1}, "lowest_empty_orbital": {"eV": 2.86, "percent_on_the_guest": 3}}}}}, "structure": {"host": {"relaxed_in": "r²SCAN+rVV10", "relaxed_by": "our DFT code", "cell": {"a": 6.517}, "sites": [["Cd", "4a", 0, 0, 0], ["Te", "4c", 0.25, 0.25, 0.25]], "starting_structure": "a measured one from the Crystallography Open Database"}, "defect_in_r²SCAN+rVV10": {"supercell_vectors_Å": [[9.775, 0.0, -9.775], [0.0, 9.775, -9.775], [9.775, 9.775, 0.0]], "the_16_nearest_atoms_from_the_guest_by_charge_Å": {"+1": [["Cd", -1.75, -1.73, -1.75], ["Cd", 1.76, -1.73, 1.77], ["Cd", 1.77, 1.8, -1.76], ["Cd", -1.78, 1.81, 1.78], ["Te", -3.26, -3.26, 0.03], ["Te", 3.27, -3.26, -0.02], ["Te", 0.02, -3.26, -3.27], ["Te", 3.26, -0.01, -3.26], ["Te", -0.02, -3.26, 3.27], ["Te", -3.27, -0.01, 3.27], ["Te", -3.27, 0.04, -3.27], ["Te", 3.28, 0.04, 3.28], ["Te", 0.04, 3.28, 3.27], ["Te", 3.28, 3.28, 0.04], ["Te", -0.03, 3.29, -3.28], ["Te", -3.28, 3.29, -0.04]]}}}, "notes": {"on all the methods": ["Charges from +1 to −1 were calculated, in a supercell of 54 atoms whose images lie 13.8 Å apart. There, at one mean-value k-point, away from Γ, VASP relaxed 18 defect structures with PBEsol, and then, with r²SCAN+rVV10, the best at each charge that the defect held. A relaxation stops, often at its first step in the second functional, once it is predicted to gain under 4 meV more in the first or 8 meV in the second (16 after its first step), and that gain is counted. One that runs out of steps may have up to 50 meV left. The size correction (after Kumagai and Oba) uses a static permittivity of 10.4. Of the structures in PBEsol, 4 began from random distortions, at a charge of +1. Where PBEsol left other forms near the best there, the lowest few were relaxed in r²SCAN+rVV10 too. Last, two in PBEsol began from the best structure of a nearby charge. That stage found no clearly lower state that is counted.", "At a charge of +1, it has 4 Cd at 3.02 to 3.10 Å, where Te had 4 Cd at 2.82 Å.", "At a charge of −1 the extra electrons spread widely from each of the search's usual starting structures that settled in PBEsol, whose conduction band lies too low. So four distorted starting structures were relaxed again at a k-point where that band lies 0.73 eV higher. The lowest structure that kept those electrons localised was relaxed in r²SCAN+rVV10 at the usual k-point, and kept them there too.", "Only the nearest neighbours are listed, so longer bonds may be left out.", "Every value leaves out spin–orbit coupling, which in r²SCAN+rVV10 narrows the host's gap by 0.26 eV (22%).", "The host was relaxed with its symmetry kept. On a coarser k-mesh that both codes took, VASP's gap with the supercell's PAW files differs from our DFT code's in HSE06 by −0.092 eV (−5.8%), and in DD-RSH-CAM by −0.060 eV (−3.1%). The conduction-band bottom is set by our DFT code's gap, so depths below it from VASP's cells would change by as much against VASP's own.", "DD-RSH-CAM's share of exact exchange comes from the electronic permittivity in r²SCAN, and wasn't made self-consistent. Fitted to the screening in the random-phase approximation on r²SCAN's bands, its inverse range is 1.14 Å⁻¹.", "The search can still miss a lower structure. In 91 settled defects of a random sample, twelve further random starting structures at each charge that they held lowered the least energy at some Fermi level by over 0.1 eV in 11, in r²SCAN's first supercell. The median of those falls was 0.4 eV (17% of the gap), and the largest 1.9 eV. Counting unstable charges too, 27 of 424 states fell by over 0.1 eV. This record's values include no such further random structures.", "To scale any error here, 0.1 eV is 6.3% of this crystal's gap in HSE06. The tests and other runs of ours that the methods' notes cite mostly used earlier builds of the programs."], "on r²SCAN+rVV10": ["Aligned by the mean electrostatic potential, HSE06's valence-band top lies 0.25 eV below r²SCAN+rVV10's, and its conduction-band bottom 0.15 eV above r²SCAN+rVV10's, whose gap is 1.17 eV with the supercell's settings. Unless it is said below, a deep level stays put while those edges move, so its depth changes by that edge's shift.", "With r²SCAN+rVV10, VASP also relaxed the states that are stable or nearly so in a larger supercell, of 128 atoms whose images lie 18.4 Å apart, and corrected them likewise. That changed their energies by 0.00 eV at +1. In that cell they and the perfect crystal were last relaxed with four k-points in place of one, which by itself changed their energies by up to 0.01 eV. The results include those changes, while the structures are the first cell's. Any other charge takes the change of the nearest one that was repeated. Counting from the valence-band top, the first cell alone gave (+1/0) shallow, about 0.013 eV from the conduction-band bottom by a hydrogen-like model.", "The level (+1/0) is shallow: no deeper state of its electron was found by a search that began in PBEsol, and a hydrogen-like model with a calculated band mass of 0.11 free-electron masses binds it by roughly 0.013 eV.", "With the Fermi level at the valence-band top, the formation energy is 3.33 eV at a charge of −1. By these runs that charge is never stable, and in a larger cell the defect may not keep it.", "I₂ is taken as no richer than at 1000 K and 1 bar, and all else is at 0 K. With the Fermi level less than 0.77 eV above the valence-band top its energy is below zero, so it would form until it had pushed the Fermi level back.", "The chemical potentials rest on energies at 0 K in r²SCAN+rVV10, by our DFT code, of the elements, the host and any competing phases, each relaxed within its symmetry and searched for lower magnetic states in small cells. Those phases were picked from lists of known and predicted crystals by earlier calculations and learned potentials' estimates, so one may have been missed. Unmeasured cells that seem to be only the host with a little of the guest weren't counted."], "on HSE06": ["Our DFT code then relaxed the perfect cell and four of the defect's structures in HSE06, on the same lattice but without dispersion forces. The perfect cell's atoms hardly moved. The valence-band top is the perfect cell's highest level, moved by HSE06's step from its k-point to the true top, and the gap of 1.6 eV is HSE06's by our DFT code.", "At each structure's end our DFT code searched for a lower electronic state, with the net spin free. The atoms were held in that search, so it can miss a state that is lower only once they have moved. For the states that count it found none more than 0.03 eV lower.", "With r²SCAN+rVV10, VASP also relaxed the states that are stable or nearly so in a larger supercell, of 128 atoms whose images lie 18.4 Å apart, and corrected them likewise. That changed their energies by 0.00 eV at +1. In that cell they and the perfect crystal were last relaxed with four k-points in place of one, which by itself changed their energies by up to 0.01 eV. HSE06 wasn't run in that cell, and its energies at those charges are given the same changes. Any other charge takes the change of the nearest one that was repeated.", "As the Fermi level rises through the gap, the defect's charge goes from +1 to 0. (+1/0) is shallow: no deeper state of its electron was found, and a hydrogen-like model with a calculated band mass of 0.11 free-electron masses binds it by roughly 0.013 eV. No negative state was found to be stable in the gap.", "Counting from the valence-band top, the study from r²SCAN+rVV10's energies, in the same gap, has (+1/0) shallow, about 0.013 eV from the conduction-band bottom by a hydrogen-like model.", "The defect's own relaxation in HSE06 gained 0.00 eV at +1, 0.02 eV at 0 and 0.02 eV at −1.", "These further numbers aren't settled. Another state at a charge of 0 isn't counted, since some of the charge is in a band. If it is counted, then by HSE06's own states, at +1, 0 and −1, (+1/0) lies 0.71 eV inside the conduction band. The energy of so spread an electron depends on the cell. At its one k-point, the perfect crystal's lowest empty level lies 0.98 eV above the conduction-band bottom, and the electron gains up to 0.07 eV by exchange with itself.", "A shallow level's depth isn't the hybrid's own, since the model takes the mass and permittivity that the study in r²SCAN used."], "on DD-RSH-CAM": ["Our DFT code then relaxed the perfect cell and four of the defect's structures in DD-RSH-CAM, on the same lattice but without dispersion forces. The perfect cell's atoms hardly moved. The valence-band top is the perfect cell's highest level, moved by DD-RSH-CAM's step from its k-point to the true top, and the gap of 2.0 eV is DD-RSH-CAM's by our DFT code. DD-RSH-CAM's share of exact exchange falls from 100% at short range to 13% at long range, which is the inverse of the crystal's electronic permittivity, and is half way between at 0.4 Å.", "At each structure's end our DFT code searched for a lower electronic state, with the net spin free. The atoms were held in that search, so it can miss a state that is lower only once they have moved. For the states that count it found none more than 0.03 eV lower.", "With r²SCAN+rVV10, VASP also relaxed the states that are stable or nearly so in a larger supercell, of 128 atoms whose images lie 18.4 Å apart, and corrected them likewise. That changed their energies by 0.00 eV at +1. In that cell they and the perfect crystal were last relaxed with four k-points in place of one, which by itself changed their energies by up to 0.01 eV. DD-RSH-CAM wasn't run in that cell, and its energies at those charges are given the same changes. Any other charge takes the change of the nearest one that was repeated.", "As the Fermi level rises through the gap, the defect's charge goes from +1 to 0. (+1/0) is shallow: no deeper state of its electron was found, and a hydrogen-like model with a calculated band mass of 0.11 free-electron masses binds it by roughly 0.013 eV. No negative state was found to be stable in the gap (though the crossing (+1/−1) lies only 0.43 eV inside the conduction band).", "Counting from the valence-band top, the study from r²SCAN+rVV10's energies, in HSE06's gap of 1.6 eV, has (+1/0) shallow, about 0.013 eV from the conduction-band bottom by a hydrogen-like model.", "The defect's own relaxation in DD-RSH-CAM gained 0.00 eV at +1, 0.02 eV at 0 and 0.02 eV at −1.", "These further numbers aren't settled. Another state at a charge of 0 isn't counted, since a carrier has a wide orbital, which in so small a cell gains too much by exchange with itself. If it is counted, then by DD-RSH-CAM's own states, at +1, 0 and −1, (+1/0) lies 0.58 eV inside the conduction band. The energy of so spread an electron depends on the cell. At its one k-point, the perfect crystal's lowest empty level lies 0.98 eV above the conduction-band bottom, and the electron gains up to 0.20 eV by exchange with itself.", "A shallow level's depth isn't the hybrid's own, since the model takes the mass and permittivity that the study in r²SCAN used."]}, "run_times": ["HSE06 single point, with a search for lower states, in our DFT code (54 atoms): 442 s on 8 vCPUs (AMD EPYC).", "HSE06 relaxation, with a search for lower states, in our DFT code, 5 runs (54 atoms): 151 to 950 s each on 8 vCPUs (AMD EPYC, Intel Xeon).", "HSE06 band edges of the host in our DFT code (2 atoms): 4 s on 16 vCPUs (AMD EPYC).", "DD-RSH-CAM single point, with a search for lower states, in our DFT code (54 atoms): 529 s on 8 vCPUs (AMD EPYC).", "DD-RSH-CAM relaxation, with a search for lower states, in our DFT code, 5 runs (54 atoms): 184 to 1,264 s each on 8 vCPUs (AMD EPYC, Intel Xeon).", "DD-RSH-CAM band edges of the host in our DFT code (2 atoms): 7 s on 16 vCPUs (AMD EPYC).", "HSE06 single point of a reference in our DFT code, 2 runs (3 to 4 atoms): 17 to 22 s each on 8 vCPUs (AMD EPYC).", "r²SCAN+rVV10 single point, with a search for lower states, in our DFT code, 2 runs (54 atoms): 55 to 91 s each on 8 vCPUs (AMD EPYC, Intel Xeon).", "r²SCAN+rVV10 single point of a reference in our DFT code, 2 runs (3 to 4 atoms): 7 to 12 s each on 8 vCPUs (AMD EPYC, Intel Xeon)."]}